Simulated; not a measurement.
{"formula": "La2Y2Ge2O", "space_group": "I4/mmm", "property": "relaxed structure and formation energy", "method": {"name": "r²SCAN", "program": "dft", "known_error": "On alloys and other crystals with few anions or none in our tests, it missed measured formation enthalpies by 0.05 eV per atom and volumes by 1.5% on average. Its competing phases and elements may have used any of our builds. Put on one zero, their energies agreed within 0.13 meV per atom in nine of ten, but about one magnetic run in fifty ended in another state."}, "notes": ["A learned potential took the relaxation's first steps, and DFT finished it. No distortion of lower symmetry was looked for, except any that an order of spins or orbitals brings, so the crystal may be unstable against one.", "The hull is built from a list of measured and predicted phases of these elements, in the same method. Most of those were relaxed by a learned potential and then loosely by DFT, which in a few left the potential's cell as it was.", "In our tests the cohesive energies of 22 transition metals missed by 0.4 eV per atom on average, and a compound carries its elements' errors in proportion.", "The states at the Fermi level are averaged over about 0.1 eV.", "Our list of phases has no other structure of this formula, so none was compared.", "r²SCAN can give a metal moments that are too large, or that the real one lacks, and can choose the wrong order."], "values": {"formation_energy_eV_per_atom": -1.596, "energy_above_hull_meV_per_atom": 1, "cohesive_energy_eV_per_atom": 5.41, "band_gap_eV": 0.0, "states_at_fermi_level_per_eV_per_atom": 0.42, "unenhanced_sommerfeld_coefficient_mJ_per_K2_per_mol_of_atoms": 1.0, "density_g_per_cm3": 5.97, "volume_Å3_per_atom": 24.53, "magnetic_order": "ferromagnetic", "kind_of_order_is_decided_in_this_method": true, "net_moment_μB_per_formula_unit": 1.49, "dimensions_of_bonding": 3, "is_polar": false, "nearest_neighbours_Å": {"Y–O": 2.28, "La–O": 2.95, "Y–Ge": 3.1}, "neighbours": {"La": "1 O at 2.95 Å, 5 Ge (1 at 3.24 and 4 at 3.33 Å), 4 Y at 3.72 Å and 4 La at 4.01 Å", "Y": "2 O at 2.28 Å (180° apart), 4 Ge at 3.10 Å, 4 Y at 3.22 Å and 4 La at 3.72 Å", "Ge": "4 Y at 3.10 Å and 5 La (1 at 3.24 and 4 at 3.33 Å)", "O": "4 Y at 2.28 Å and 2 La at 2.95 Å [OY₄La₂ octahedron, uneven bonds]"}, "lowest_mixture_of_other_formulas": [{"formula": "Y5Ge3", "space_group": "P6_3/mcm", "share_of_atoms": 0.305, "formation_energy_eV_per_atom": -0.927, "structure_is_from": "the Materials Project"}, {"formula": "La4Ge3", "space_group": "I-43d", "share_of_atoms": 0.267, "formation_energy_eV_per_atom": -0.974, "structure_is_by_analogy": true}, {"formula": "Y2O3", "space_group": "Ia-3", "share_of_atoms": 0.238, "formation_energy_eV_per_atom": -3.871, "structure_is_from": "the Materials Project"}, {"formula": "La7Ge3", "space_group": "P6_3mc", "share_of_atoms": 0.191, "formation_energy_eV_per_atom": -0.696, "structure_is_from": "Alexandria"}], "energy_above_that_mixture_meV_per_atom": 1}, "structure": {"cell": {"a": 4.553, "c": 16.568}, "sites": [["La", "4e", 0, 0, 0.1779], ["Y", "4c", 0, 0.5, 0], ["Ge", "4e", 0, 0, 0.3732], ["O", "2a", 0, 0, 0]], "relaxed_in": "r²SCAN", "before_relaxation": {"source": "a guess, made by putting other elements into another crystal's structure, and relaxing or resizing it with learned potentials", "space_group": "I4/mmm", "cell": {"a": 4.581, "c": 16.211}, "sites": [["La", "4e", 0, 0, 0.1795], ["Y", "4c", 0, 0.5, 0], ["Ge", "4e", 0, 0, 0.3738], ["O", "2a", 0, 0, 0]]}}, "notes_on_the_results": {"notes": ["The formation energy is relative to double hcp La, hcp Y (ferromagnetic in r²SCAN, unlike the real metal; the moments lower that metal by about 40 meV per Y atom), diamond Ge and O₂ molecules.", "The relaxed crystal is itself among the listed phases, one built by analogy with a form of La₂Sc₂Ge₂O."]}, "run_times": {"relaxation_and_ground_state": ["The learned potential PET-MAD, first guess at the structure, which DFT may not use (7 atoms): 13 s on 4 vCPUs (AMD EPYC).", "r²SCAN single point, 9 runs: from 6 s (7 atoms, 75 k-points, spin-polarised) to 39 s (14 atoms, 128 k-points, spin-polarised, light settings) on 4 vCPUs (AMD EPYC), summing to 2.6 min.", "r²SCAN single point, 5 runs (14 atoms, spin-polarised): from 16 s to 22 s (both of those: 144 k-points, light settings) on 16 vCPUs (AMD EPYC), summing to 94 s.", "r²SCAN relaxation (7 atoms, 243 k-points, spin-polarised, 5 steps): 12 s on 16 vCPUs (AMD EPYC).", "r²SCAN single point with band energies (7 atoms, 512 k-points, bands at 128 k-points, spin-polarised): 17 s on 16 vCPUs (AMD EPYC).", "Together these used 44 vCPU-minutes."]}}